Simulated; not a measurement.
{"formula": "Li2IrO3", "space_group": "C2/m", "property": "the elastic constants, and the bulk, shear and Young's moduli", "method": {"name": "small strains, starting from the crystal as relaxed in SCAN", "program": "VASP 6.6.1", "run_in": "SCAN", "as_run": ["VASP strained the relaxed crystal, in SCAN."], "in_general": "The cell is strained slightly along each independent direction, its atoms are relaxed, and the elastic constants are read from the stresses, in the ground state's own method and magnetic order. The moduli are Hill's means for a dense polycrystal at 0 K. They say how a perfect crystal gives at first, and nothing of when it yields or breaks. Our DFT code, VASP or ABINIT gives the forces and stresses, and our own scripts fit the constants to them. Outside our DFT code they also relax the atoms, and they correct VASP's stress for its cutoff."}, "notes": ["VASP strained the relaxed crystal, in SCAN."], "values": {"bulk_modulus_in_GPa": null, "shear_modulus_in_GPa": null, "Young's_modulus_in_GPa": null}, "structure": {"cell": {"a": 5.04, "b": 8.864, "c": 5.08, "beta": 108.98}, "sites": [["Li", "2a", 0, 0, 0], ["Li", "2d", 0, 0.5, 0.5], ["Li", "4g", 0, 0.3435, 0], ["Ir", "4h", 0, 0.1699, 0.5], ["O", "4i", 0.2336, 0, 0.7319], ["O", "8j", 0.2502, 0.1703, 0.2614]], "relaxed_in": "SCAN", "starting_structure": "a calculated one from the Open Quantum Materials Database"}, "notes_on_the_results": {"notes": ["Stiffness: no result. A strained cell's calculation didn't finish."]}, "run_times": {"this_calculation": ["The learned potential PET-OMat, finite-difference Hessian to precondition DFT's relaxation, 5 runs (24 atoms): 10 to 15 s each on 4 vCPUs (Intel Xeon), summing to 62 s.", "VASP, SCAN relaxation in a fixed cell for the elastic constants, 3 runs (24 atoms, 726 k-points, spin-polarised): from 6.1 h (8 steps) to 9.6 h (17 steps) on 32 vCPUs, summing to 23 h.", "VASP, SCAN relaxation in a fixed cell for the elastic constants, unfinished (24 atoms, 726 k-points, spin-polarised): 10 h on 32 vCPUs (Intel Xeon).", "Together these used 1047 vCPU-hours."]}}